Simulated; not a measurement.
{"material": "amorphous Al₀.₇Y₀.₃O₁.₀₉N₀.₂₇ on GaN", "family": "amorphous insulators on GaN and silicon carbide", "design": {"channel": "GaN", "host": "Al", "guest": "Y", "share": 0.3, "nitrogen": 0.2}, "what": "one periodic stack of amorphous Al₀.₇Y₀.₃O₁.₀₉N₀.₂₇ and GaN(0001), with two interfaces", "formula": "Al37Ga120Y16H18N137O63", "method": "Quenched from the melt with the learned potential PET-MAD, and partly relaxed in r²SCAN with the channel's inner planes held. The barriers use this stack's line-up, HSE06 edges for the channel, and dielectric-dependent PBE0 edges for the vibrating glass. The channel is two mirrored halves, whose backs are capped with hydrogen and face each other across a gap.", "check_against_measurements": {"summary": "Barriers for holes were compared with 18 photoemission values from three groups, mostly of simple oxides on GaN. A change of insulator within one group's values was 0.63 eV off, against 1.03 eV for predicting no change, but among the metal oxides alone it was hardly better than predicting no change. Barriers for electrons failed the same check (1.6 eV off, no better than no change), and oxynitrides, the interface's own dipole and the other properties are unchecked.", "properties": {"barrier for holes": {"bar": "missed, with an error in a change of 0.63 eV, where 0.5 was allowed and predicting no change gives 1.03", "least_change_taken_as_resolved": "0.65 eV"}}, "failed": {"barrier for electrons": "an error in a change of 1.63 eV, against a bar of 0.50 and 1.60 for predicting no change"}}, "known_limit": "Against 12 measured cases on GaN and SiC, ten of this method's conduction edges were within about 0.8 eV, as often high as low. MgO's was about 3 eV too low, and that of an oxide of Al and Ti 1.5 eV too high. So a change in the barrier for electrons between insulators was no better than predicting none.", "caveats": ["By our own rule, a cell is partly crystallised if its cations' strongest Bragg peak is over half a perfect crystal's. Glassy ones have 0.15 to 0.4 of it, and some lie between.", "The hybrid's gaps of these glasses can miss those of real films by about 2 eV either way. Silica's is 9.9 eV against a measured 8.9 (Afanas'ev and Stesmans, 2000), and MgO's barriers on GaN are 2.3 eV for holes and 0.1 for electrons, against a measured 1.2 and 2.8 (Supardan and colleagues, 2019)."], "against_photoemission": "This very pair wasn't compared. In the check's Al₂O₃ on GaN, the insulator's conduction edge over the channel's valence edge is 0.13 eV above the median of 3 series of measurements (whose values span 0.8 eV), and the barrier for holes is within 0.1 eV of the median of 2 series of measurements (whose values span 0.8 eV). Nitrogen moves the valence edge, and this design may miss by another amount.", "quench_ps": 13.8, "partly_crystallised": false, "strongest_bragg_peak_of_the_cations": 0.294, "barriers_ev": {"electrons": 1.551, "holes": 0.56}, "r2scan_gap_at_one_k_point_ev": 1.662, "largest_force_left_ev_angstrom": 0.095, "structure_from_learned_potential": {"lattice_angstrom": [[9.567, 5.524, 0.0], [-9.567, 5.524, 0.0], [0.0, 0.0, 46.98]], "sites_fractional": [["Ga", 0.9964, 0.5004, 0.5964], ["Ga", 0.1636, 0.8301, 0.5993], ["Ga", 0.0051, 0.0025, 0.6007], ["Ga", 0.1655, 0.3369, 0.594], ["Ga", 0.3308, 0.669, 0.5967], ["Ga", 0.3343, 0.1713, 0.5992], ["Ga", 0.497, 0.4988, 0.5978], ["Ga", 0.673, 0.8322, 0.595], ["Ga", 0.4964, 0.0057, 0.5939], ["Ga", 0.6705, 0.3406, 0.5937], ["Ga", 0.8352, 0.6692, 0.5952], ["Ga", 0.8266, 0.1626, 0.6002], ["N", 0.1645, 0.6671, 0.5831], ["N", 0.3264, 0.0019, 0.5842], ["N", 0.1689, 0.1691, 0.5839], ["N", 0.3341, 0.5036, 0.5824], ["N", 0.5038, 0.8381, 0.5842], ["N", 0.4982, 0.3331, 0.5837], ["N", 0.6645, 0.6631, 0.5825], ["N", 0.8383, 0.0035, 0.5848], ["N", 0.6676, 0.1701, 0.5828], ["N", 0.8345, 0.5043, 0.5814], ["N", 0.0016, 0.8371, 0.5842], ["N", 0.9928, 0.3295, 0.5845], ["Ga", 0.1663, 0.6671, 0.5419], ["Ga", 0.331, 0.0002, 0.5422], ["Ga", 0.1669, 0.1659, 0.5423], ["Ga", 0.3341, 0.5009, 0.5414], ["Ga", 0.5004, 0.8333, 0.5418], ["Ga", 0.4986, 0.3329, 0.5419], ["Ga", 0.6661, 0.6655, 0.5414], ["Ga", 0.8354, 0.0016, 0.5427], ["Ga", 0.668, 0.1672, 0.5415], ["Ga", 0.834, 0.501, 0.5407], ["Ga", 0.0009, 0.8346, 0.5425], ["Ga", 0.9981, 0.3324, 0.5422], ["N", 0.0, 0.5, 0.5283], ["N", 0.1667, 0.8333, 0.5283], ["N", 0.0, 0.0, 0.5283], ["N", 0.1667, 0.3333, 0.5283], ["N", 0.3333, 0.6667, 0.5283], ["N", 0.3333, 0.1667, 0.5283], ["N", 0.5, 0.5, 0.5283], ["N", 0.6667, 0.8333, 0.5283], ["N", 0.5, 0.0, 0.5283], ["N", 0.6667, 0.3333, 0.5283], ["N", 0.8333, 0.6667, 0.5283], ["N", 0.8333, 0.1667, 0.5283], ["Ga", 0.0, 0.5, 0.4867], ["Ga", 0.1667, 0.8333, 0.4867], ["Ga", 0.0, 0.0, 0.4867], ["Ga", 0.1667, 0.3333, 0.4867], ["Ga", 0.3333, 0.6667, 0.4867], ["Ga", 0.3333, 0.1667, 0.4867], ["Ga", 0.5, 0.5, 0.4867], ["Ga", 0.6667, 0.8333, 0.4867], ["Ga", 0.5, 0.0, 0.4867], ["Ga", 0.6667, 0.3333, 0.4867], ["Ga", 0.8333, 0.6667, 0.4867], ["Ga", 0.8333, 0.1667, 0.4867], ["N", 0.1667, 0.6667, 0.473], ["N", 0.3333, 1.0, 0.473], ["N", 0.1667, 0.1667, 0.473], ["N", 0.3333, 0.5, 0.473], ["N", 0.5, 0.8333, 0.473], ["N", 0.5, 0.3333, 0.473], ["N", 0.6667, 0.6667, 0.473], ["N", 0.8333, 1.0, 0.473], ["N", 0.6667, 0.1667, 0.473], ["N", 0.8333, 0.5, 0.473], ["N", 0.0, 0.8333, 0.473], ["N", 1.0, 0.3333, 0.473], ["Ga", 0.1667, 0.6667, 0.4314], ["Ga", 0.3333, 1.0, 0.4314], ["Ga", 0.1667, 0.1667, 0.4314], ["Ga", 0.3333, 0.5, 0.4314], ["Ga", 0.5, 0.8333, 0.4314], ["Ga", 0.5, 0.3333, 0.4314], ["Ga", 0.6667, 0.6667, 0.4314], ["Ga", 0.8333, 1.0, 0.4314], ["Ga", 0.6667, 0.1667, 0.4314], ["Ga", 0.8333, 0.5, 0.4314], ["Ga", 0.0, 0.8333, 0.4314], ["Ga", 1.0, 0.3333, 0.4314], ["N", 0.0, 0.5, 0.4178], ["N", 0.1667, 0.8333, 0.4178], ["N", 0.0, 0.0, 0.4178], ["N", 0.1667, 0.3333, 0.4178], ["N", 0.3333, 0.6667, 0.4178], ["N", 0.3333, 0.1667, 0.4178], ["N", 0.5, 0.5, 0.4178], ["N", 0.6667, 0.8333, 0.4178], ["N", 0.5, 0.0, 0.4178], ["N", 0.6667, 0.3333, 0.4178], ["N", 0.8333, 0.6667, 0.4178], ["N", 0.8333, 0.1667, 0.4178], ["Ga", 0.0, 0.5, 0.3761], ["Ga", 0.1667, 0.8333, 0.3761], ["Ga", 0.0, 0.0, 0.3761], ["Ga", 0.1667, 0.3333, 0.3761], ["Ga", 0.3333, 0.6667, 0.3761], ["Ga", 0.3333, 0.1667, 0.3761], ["Ga", 0.5, 0.5, 0.3761], ["Ga", 0.6667, 0.8333, 0.3761], ["Ga", 0.5, 0.0, 0.3761], ["Ga", 0.6667, 0.3333, 0.3761], ["Ga", 0.8333, 0.6667, 0.3761], ["Ga", 0.8333, 0.1667, 0.3761], ["N", 0.1667, 0.6667, 0.3625], ["N", 0.3333, 1.0, 0.3625], ["N", 0.1667, 0.1667, 0.3625], ["N", 0.3333, 0.5, 0.3625], ["N", 0.5, 0.8333, 0.3625], ["N", 0.5, 0.3333, 0.3625], ["N", 0.6667, 0.6667, 0.3625], ["N", 0.8333, 1.0, 0.3625], ["N", 0.6667, 0.1667, 0.3625], ["N", 0.8333, 0.5, 0.3625], ["N", 0.0, 0.8333, 0.3625], ["N", 1.0, 0.3333, 0.3625], ["H", 0.3333, 1.0, 0.3408], ["H", 0.1667, 0.1667, 0.3408], ["H", 0.3333, 0.5, 0.3408], ["H", 0.5, 0.8333, 0.3408], ["H", 0.6667, 0.6667, 0.3408], ["H", 0.6667, 0.1667, 0.3408], ["H", 0.8333, 0.5, 0.3408], ["H", 0.0, 0.8333, 0.3408], ["H", 1.0, 0.3333, 0.3408], ["Ga", 0.0009, 0.5004, 0.9947], ["Ga", 0.1666, 0.831, 0.0045], ["Ga", 0.0044, 0.0046, 0.0033], ["Ga", 0.1571, 0.3265, 0.9979], ["Ga", 0.3312, 0.663, 0.001], ["Ga", 0.3322, 0.1726, 0.9991], ["Ga", 0.4987, 0.5033, 0.9988], ["Ga", 0.667, 0.8301, 0.0001], ["Ga", 0.5007, 0.0013, 0.0073], ["Ga", 0.6652, 0.3369, 0.0017], ["Ga", 0.8351, 0.6698, 0.0009], ["Ga", 0.825, 0.1631, 0.9963], ["N", 0.1651, 0.6613, 0.0142], ["N", 0.3343, 0.005, 0.0135], ["N", 0.1706, 0.1716, 0.0151], ["N", 0.3273, 0.4954, 0.013], ["N", 0.4995, 0.8325, 0.0138], ["N", 0.4992, 0.3363, 0.0138], ["N", 0.6673, 0.6669, 0.0142], ["N", 0.8313, 0.0007, 0.0126], ["N", 0.6652, 0.1699, 0.0145], ["N", 0.836, 0.5011, 0.0124], ["N", 0.0, 0.8331, 0.016], ["N", 0.9906, 0.3311, 0.0116], ["Ga", 0.1655, 0.6637, 0.0554], ["Ga", 0.3324, 0.0018, 0.0563], ["Ga", 0.168, 0.1686, 0.0558], ["Ga", 0.332, 0.4979, 0.0547], ["Ga", 0.4999, 0.8313, 0.0562], ["Ga", 0.4997, 0.3341, 0.0552], ["Ga", 0.6667, 0.6661, 0.0554], ["Ga", 0.8329, 0.0009, 0.0548], ["Ga", 0.6693, 0.1691, 0.0562], ["Ga", 0.8355, 0.5008, 0.0546], ["Ga", 0.999, 0.8329, 0.0565], ["Ga", 0.999, 0.3336, 0.0535], ["N", 0.0, 0.5, 0.0689], ["N", 0.1667, 0.8333, 0.0689], ["N", 0.0, 0.0, 0.0689], ["N", 0.1667, 0.3333, 0.0689], ["N", 0.3333, 0.6667, 0.0689], ["N", 0.3333, 0.1667, 0.0689], ["N", 0.5, 0.5, 0.0689], ["N", 0.6667, 0.8333, 0.0689], ["N", 0.5, 0.0, 0.0689], ["N", 0.6667, 0.3333, 0.0689], ["N", 0.8333, 0.6667, 0.0689], ["N", 0.8333, 0.1667, 0.0689], ["Ga", 0.0, 0.5, 0.1106], ["Ga", 0.1667, 0.8333, 0.1106], ["Ga", 0.0, 0.0, 0.1106], ["Ga", 0.1667, 0.3333, 0.1106], ["Ga", 0.3333, 0.6667, 0.1106], ["Ga", 0.3333, 0.1667, 0.1106], ["Ga", 0.5, 0.5, 0.1106], ["Ga", 0.6667, 0.8333, 0.1106], ["Ga", 0.5, 0.0, 0.1106], ["Ga", 0.6667, 0.3333, 0.1106], ["Ga", 0.8333, 0.6667, 0.1106], ["Ga", 0.8333, 0.1667, 0.1106], ["N", 0.1667, 0.6667, 0.1242], ["N", 0.3333, 1.0, 0.1242], ["N", 0.1667, 0.1667, 0.1242], ["N", 0.3333, 0.5, 0.1242], ["N", 0.5, 0.8333, 0.1242], ["N", 0.5, 0.3333, 0.1242], ["N", 0.6667, 0.6667, 0.1242], ["N", 0.8333, 1.0, 0.1242], ["N", 0.6667, 0.1667, 0.1242], ["N", 0.8333, 0.5, 0.1242], ["N", 0.0, 0.8333, 0.1242], ["N", 1.0, 0.3333, 0.1242], ["Ga", 0.1667, 0.6667, 0.1658], ["Ga", 0.3333, 1.0, 0.1658], ["Ga", 0.1667, 0.1667, 0.1658], ["Ga", 0.3333, 0.5, 0.1658], ["Ga", 0.5, 0.8333, 0.1658], ["Ga", 0.5, 0.3333, 0.1658], ["Ga", 0.6667, 0.6667, 0.1658], ["Ga", 0.8333, 1.0, 0.1658], ["Ga", 0.6667, 0.1667, 0.1658], ["Ga", 0.8333, 0.5, 0.1658], ["Ga", 0.0, 0.8333, 0.1658], ["Ga", 1.0, 0.3333, 0.1658], ["N", 0.0, 0.5, 0.1795], ["N", 0.1667, 0.8333, 0.1795], ["N", 0.0, 0.0, 0.1795], ["N", 0.1667, 0.3333, 0.1795], ["N", 0.3333, 0.6667, 0.1795], ["N", 0.3333, 0.1667, 0.1795], ["N", 0.5, 0.5, 0.1795], ["N", 0.6667, 0.8333, 0.1795], ["N", 0.5, 0.0, 0.1795], ["N", 0.6667, 0.3333, 0.1795], ["N", 0.8333, 0.6667, 0.1795], ["N", 0.8333, 0.1667, 0.1795], ["Ga", 0.0, 0.5, 0.2211], ["Ga", 0.1667, 0.8333, 0.2211], ["Ga", 0.0, 0.0, 0.2211], ["Ga", 0.1667, 0.3333, 0.2211], ["Ga", 0.3333, 0.6667, 0.2211], ["Ga", 0.3333, 0.1667, 0.2211], ["Ga", 0.5, 0.5, 0.2211], ["Ga", 0.6667, 0.8333, 0.2211], ["Ga", 0.5, 0.0, 0.2211], ["Ga", 0.6667, 0.3333, 0.2211], ["Ga", 0.8333, 0.6667, 0.2211], ["Ga", 0.8333, 0.1667, 0.2211], ["N", 0.1667, 0.6667, 0.2348], ["N", 0.3333, 1.0, 0.2348], ["N", 0.1667, 0.1667, 0.2348], ["N", 0.3333, 0.5, 0.2348], ["N", 0.5, 0.8333, 0.2348], ["N", 0.5, 0.3333, 0.2348], ["N", 0.6667, 0.6667, 0.2348], ["N", 0.8333, 1.0, 0.2348], ["N", 0.6667, 0.1667, 0.2348], ["N", 0.8333, 0.5, 0.2348], ["N", 0.0, 0.8333, 0.2348], ["N", 1.0, 0.3333, 0.2348], ["H", 0.3333, 1.0, 0.2565], ["H", 0.1667, 0.1667, 0.2565], ["H", 0.3333, 0.5, 0.2565], ["H", 0.5, 0.8333, 0.2565], ["H", 0.6667, 0.6667, 0.2565], ["H", 0.6667, 0.1667, 0.2565], ["H", 0.8333, 0.5, 0.2565], ["H", 0.0, 0.8333, 0.2565], ["H", 1.0, 0.3333, 0.2565], ["Al", 0.5253, 0.1077, 0.7046], ["Al", 0.5476, 0.8239, 0.8786], ["O", 0.453, 0.3981, 0.6965], ["O", 0.0756, 0.0389, 0.7692], ["O", 0.8718, 0.0111, 0.9209], ["O", 0.6301, 0.4636, 0.8454], ["O", 0.6804, 0.8096, 0.6351], ["O", 0.9322, 0.2217, 0.8834], ["O", 0.9676, 0.5015, 0.6346], ["N", 0.7166, 0.9917, 0.8646], ["O", 0.2653, 0.5009, 0.6822], ["O", 0.355, 0.2045, 0.9594], ["O", 0.5677, 0.8906, 0.9163], ["Y", 0.8319, 0.5241, 0.9312], ["O", 0.0806, 0.3889, 0.7983], ["O", 0.8169, 0.1462, 0.7795], ["N", 0.5036, 0.514, 0.9592], ["Y", 0.0994, 0.4798, 0.8404], ["Al", 0.4278, 0.9261, 0.9093], ["Y", 0.1887, 0.9641, 0.6697], ["Al", 0.1902, 0.6864, 0.9473], ["O", 0.1722, 0.2113, 0.6877], ["Al", 0.2493, 0.8219, 0.7285], ["O", 0.0726, 0.7765, 0.867], ["Al", 0.4486, 0.2383, 0.7948], ["O", 0.5016, 0.6011, 0.7314], ["O", 0.4925, 0.024, 0.6334], ["O", 0.2506, 0.3562, 0.7392], ["O", 0.5635, 0.379, 0.911], ["O", 0.1651, 0.816, 0.6383], ["Al", 0.4936, 0.2144, 0.8911], ["O", 0.6828, 0.3454, 0.6339], ["Al", 0.9262, 0.2379, 0.8093], ["Y", 0.0426, 0.1227, 0.7286], ["Y", 0.1965, 0.2059, 0.8551], ["Al", 0.289, 0.3825, 0.7022], ["Al", 0.6388, 0.1766, 0.6472], ["O", 0.2554, 0.7893, 0.9163], ["N", 0.6523, 0.1567, 0.7345], ["Al", 0.9833, 0.9924, 0.8025], ["N", 0.571, 0.8965, 0.7537], ["O", 0.338, 0.6727, 0.9604], ["N", 0.3681, 0.0096, 0.7247], ["Al", 0.4415, 0.7077, 0.7507], ["O", 0.6272, 0.2928, 0.802], ["O", 0.0483, 0.9975, 0.9667], ["O", 0.4454, 0.6159, 0.9065], ["Al", 0.8259, 0.5099, 0.6536], ["O", 0.3974, 0.5781, 0.7806], ["O", 0.8725, 0.6938, 0.9619], ["Al", 0.6927, 0.9652, 0.7831], ["O", 0.1075, 0.2733, 0.9611], ["O", 0.9898, 0.9833, 0.8712], ["Y", 0.7586, 0.4982, 0.7773], ["N", 0.3338, 0.6674, 0.6367], ["Al", 0.7191, 0.9644, 0.9397], ["O", 0.0022, 0.9123, 0.6974], ["Al", 0.17, 0.2004, 0.6497], ["O", 0.8162, 0.6517, 0.6345], ["O", 0.8949, 0.611, 0.812], ["Al", 0.0441, 0.7401, 0.8286], ["O", 0.9806, 0.2792, 0.7334], ["Al", 0.0306, 0.8456, 0.9529], ["Al", 0.1788, 0.9531, 0.7766], ["Al", 0.5029, 0.361, 0.9471], ["O", 0.168, 0.7854, 0.6947], ["N", 0.2763, 0.682, 0.7393], ["O", 0.0821, 0.911, 0.9191], ["Al", 0.77, 0.1888, 0.8661], ["Y", 0.8521, 0.9384, 0.6708], ["O", 0.1819, 0.7004, 0.8329], ["Al", 0.9864, 0.839, 0.8887], ["O", 0.3345, 0.1987, 0.6421], ["O", 0.111, 0.8128, 0.7518], ["N", 0.0361, 0.0256, 0.6405], ["O", 0.5003, 0.3927, 0.7737], ["Al", 0.4818, 0.0351, 0.7559], ["O", 0.167, 0.8175, 0.9655], ["Al", 0.2144, 0.7395, 0.8762], ["Y", 0.6245, 0.5738, 0.8823], ["Y", 0.4507, 0.5059, 0.8229], ["O", 0.5855, 0.9299, 0.8128], ["O", 0.8334, 0.678, 0.8989], ["O", 0.5736, 0.9812, 0.6895], ["Y", 0.9909, 0.3141, 0.9282], ["O", 0.6376, 0.8093, 0.9607], ["Y", 0.1226, 0.4756, 0.7565], ["Al", 0.4131, 0.4631, 0.7563], ["O", 0.1609, 0.5603, 0.8863], ["Al", 0.6875, 0.8753, 0.8339], ["O", 0.0044, 0.137, 0.8221], ["O", 0.7934, 0.3221, 0.9145], ["Al", 0.8784, 0.0411, 0.8843], ["N", 0.2797, 0.4393, 0.8527], ["O", 0.9301, 0.5547, 0.6848], ["O", 0.5061, 0.1039, 0.9203], ["Al", 0.5077, 0.3517, 0.6625], ["O", 0.741, 0.5886, 0.7345], ["N", 0.3741, 0.0479, 0.7862], ["Al", 0.3333, 0.51, 0.6475], ["O", 0.1881, 0.3265, 0.9071], ["O", 0.677, 0.5009, 0.6742], ["O", 0.0812, 0.9026, 0.8112], ["Al", 0.8268, 0.2605, 0.7488], ["Al", 0.6669, 0.9969, 0.7217], ["O", 0.6782, 0.7227, 0.6848], ["O", 0.8262, 0.0135, 0.7126], ["Al", 0.2783, 0.49, 0.8898], ["Al", 0.6952, 0.3446, 0.8369], ["O", 0.5471, 0.2115, 0.6754], ["Y", 0.171, 0.1437, 0.931], ["O", 0.7694, 0.1307, 0.6393], ["N", 0.49, 0.4951, 0.6387], ["N", 0.8543, 0.3128, 0.8359], ["Y", 0.461, 0.0026, 0.8335], ["O", 0.6503, 0.3373, 0.9606], ["O", 0.1862, 0.3508, 0.6338], ["N", 0.0224, 0.5214, 0.9531], ["O", 0.3503, 0.2628, 0.821], ["N", 0.5841, 0.7113, 0.8528], ["Al", 0.6691, 0.2072, 0.9391], ["Al", 0.4811, 0.6542, 0.9445], ["Y", 0.1381, 0.62, 0.6653], ["Y", 0.9488, 0.7075, 0.7158], ["N", 0.5967, 0.1939, 0.8624], ["O", 0.8948, 0.4366, 0.7582], ["O", 0.7933, 0.8964, 0.8016], ["N", 0.7536, 0.1264, 0.9582], ["Al", 0.6624, 0.639, 0.651], ["Al", 0.6152, 0.5681, 0.7077], ["O", 0.3164, 0.1628, 0.8876], ["Y", 0.5197, 0.8574, 0.6508], ["N", 0.4049, 0.867, 0.8716]]}, "structure_after_r2scan": {"lattice_angstrom": [[9.567, 5.524, 0.0], [-9.567, 5.524, 0.0], [0.0, 0.0, 46.98]], "sites_fractional": [["Ga", 0.9967, 0.4993, 0.5962], ["Ga", 0.1641, 0.8284, 0.5997], ["Ga", 0.005, 0.0003, 0.6008], ["Ga", 0.1657, 0.3342, 0.5941], ["Ga", 0.3306, 0.6664, 0.597], ["Ga", 0.3346, 0.1692, 0.5993], ["Ga", 0.4974, 0.4971, 0.5975], ["Ga", 0.673, 0.8314, 0.5953], ["Ga", 0.4972, 0.0024, 0.5945], ["Ga", 0.6699, 0.338, 0.594], ["Ga", 0.8353, 0.6676, 0.5953], ["Ga", 0.8285, 0.1629, 0.6002], ["N", 0.165, 0.6659, 0.5831], ["N", 0.328, 0.0002, 0.5845], ["N", 0.1693, 0.167, 0.5839], ["N", 0.3339, 0.5012, 0.5824], ["N", 0.5036, 0.8354, 0.584], ["N", 0.4984, 0.3313, 0.5836], ["N", 0.6652, 0.6626, 0.5826], ["N", 0.8382, 0.0024, 0.5848], ["N", 0.6676, 0.1683, 0.5829], ["N", 0.8338, 0.5022, 0.5815], ["N", 0.002, 0.8349, 0.5843], ["N", 0.9944, 0.3292, 0.5843], ["Ga", 0.1665, 0.6672, 0.5421], ["Ga", 0.3312, 0.0001, 0.5425], ["Ga", 0.167, 0.1657, 0.5424], ["Ga", 0.334, 0.5007, 0.5416], ["Ga", 0.5004, 0.8331, 0.542], ["Ga", 0.4987, 0.3327, 0.542], ["Ga", 0.6662, 0.6656, 0.5415], ["Ga", 0.8354, 0.0015, 0.5429], ["Ga", 0.6678, 0.1669, 0.5417], ["Ga", 0.8339, 0.5009, 0.5409], ["Ga", 0.0011, 0.8345, 0.5427], ["Ga", 0.9983, 0.3324, 0.5423], ["N", 0.0, 0.5, 0.5283], ["N", 0.1667, 0.8333, 0.5283], ["N", 0.0, 0.0, 0.5283], ["N", 0.1667, 0.3333, 0.5283], ["N", 0.3333, 0.6667, 0.5283], ["N", 0.3333, 0.1667, 0.5283], ["N", 0.5, 0.5, 0.5283], ["N", 0.6667, 0.8333, 0.5283], ["N", 0.5, 0.0, 0.5283], ["N", 0.6667, 0.3333, 0.5283], ["N", 0.8333, 0.6667, 0.5283], ["N", 0.8333, 0.1667, 0.5283], ["Ga", 0.0, 0.5, 0.4867], ["Ga", 0.1667, 0.8333, 0.4867], ["Ga", 0.0, 0.0, 0.4867], ["Ga", 0.1667, 0.3333, 0.4867], ["Ga", 0.3333, 0.6667, 0.4867], ["Ga", 0.3333, 0.1667, 0.4867], ["Ga", 0.5, 0.5, 0.4867], ["Ga", 0.6667, 0.8333, 0.4867], ["Ga", 0.5, 0.0, 0.4867], ["Ga", 0.6667, 0.3333, 0.4867], ["Ga", 0.8333, 0.6667, 0.4867], ["Ga", 0.8333, 0.1667, 0.4867], ["N", 0.1667, 0.6667, 0.473], ["N", 0.3333, 1.0, 0.473], ["N", 0.1667, 0.1667, 0.473], ["N", 0.3333, 0.5, 0.473], ["N", 0.5, 0.8333, 0.473], ["N", 0.5, 0.3333, 0.473], ["N", 0.6667, 0.6667, 0.473], ["N", 0.8333, 1.0, 0.473], ["N", 0.6667, 0.1667, 0.473], ["N", 0.8333, 0.5, 0.473], ["N", 0.0, 0.8333, 0.473], ["N", 1.0, 0.3333, 0.473], ["Ga", 0.1667, 0.6667, 0.4314], ["Ga", 0.3333, 1.0, 0.4314], ["Ga", 0.1667, 0.1667, 0.4314], ["Ga", 0.3333, 0.5, 0.4314], ["Ga", 0.5, 0.8333, 0.4314], ["Ga", 0.5, 0.3333, 0.4314], ["Ga", 0.6667, 0.6667, 0.4314], ["Ga", 0.8333, 1.0, 0.4314], ["Ga", 0.6667, 0.1667, 0.4314], ["Ga", 0.8333, 0.5, 0.4314], ["Ga", 0.0, 0.8333, 0.4314], ["Ga", 1.0, 0.3333, 0.4314], ["N", 0.0, 0.5, 0.4178], ["N", 0.1667, 0.8333, 0.4178], ["N", 0.0, 0.0, 0.4178], ["N", 0.1667, 0.3333, 0.4178], ["N", 0.3333, 0.6667, 0.4178], ["N", 0.3333, 0.1667, 0.4178], ["N", 0.5, 0.5, 0.4178], ["N", 0.6667, 0.8333, 0.4178], ["N", 0.5, 0.0, 0.4178], ["N", 0.6667, 0.3333, 0.4178], ["N", 0.8333, 0.6667, 0.4178], ["N", 0.8333, 0.1667, 0.4178], ["Ga", 0.0, 0.5, 0.3761], ["Ga", 0.1667, 0.8333, 0.3761], ["Ga", 0.0, 0.0, 0.3761], ["Ga", 0.1667, 0.3333, 0.3761], ["Ga", 0.3333, 0.6667, 0.3761], ["Ga", 0.3333, 0.1667, 0.3761], ["Ga", 0.5, 0.5, 0.3761], ["Ga", 0.6667, 0.8333, 0.3761], ["Ga", 0.5, 0.0, 0.3761], ["Ga", 0.6667, 0.3333, 0.3761], ["Ga", 0.8333, 0.6667, 0.3761], ["Ga", 0.8333, 0.1667, 0.3761], ["N", 0.1667, 0.6667, 0.3625], ["N", 0.3333, 1.0, 0.3625], ["N", 0.1667, 0.1667, 0.3625], ["N", 0.3333, 0.5, 0.3625], ["N", 0.5, 0.8333, 0.3625], ["N", 0.5, 0.3333, 0.3625], ["N", 0.6667, 0.6667, 0.3625], ["N", 0.8333, 1.0, 0.3625], ["N", 0.6667, 0.1667, 0.3625], ["N", 0.8333, 0.5, 0.3625], ["N", 0.0, 0.8333, 0.3625], ["N", 1.0, 0.3333, 0.3625], ["H", 0.3333, 1.0, 0.3408], ["H", 0.1667, 0.1667, 0.3408], ["H", 0.3333, 0.5, 0.3408], ["H", 0.5, 0.8333, 0.3408], ["H", 0.6667, 0.6667, 0.3408], ["H", 0.6667, 0.1667, 0.3408], ["H", 0.8333, 0.5, 0.3408], ["H", 0.0, 0.8333, 0.3408], ["H", 1.0, 0.3333, 0.3408], ["Ga", 0.002, 0.5, 0.9948], ["Ga", 0.1733, 0.8334, 0.0043], ["Ga", 0.004, 0.0027, 0.0032], ["Ga", 0.156, 0.3238, 0.9972], ["Ga", 0.3337, 0.6643, 0.0009], ["Ga", 0.3337, 0.1683, 0.9993], ["Ga", 0.4971, 0.5004, 0.9988], ["Ga", 0.6652, 0.8252, 1.0], ["Ga", 0.5218, 0.0076, 0.9991], ["Ga", 0.6641, 0.3356, 0.003], ["Ga", 0.8361, 0.6681, 0.0014], ["Ga", 0.8172, 0.1582, 0.9988], ["N", 0.1665, 0.6608, 0.0141], ["N", 0.3455, 0.0048, 0.012], ["N", 0.1709, 0.1695, 0.0146], ["N", 0.3261, 0.4941, 0.0128], ["N", 0.502, 0.8328, 0.0134], ["N", 0.4976, 0.335, 0.0141], ["N", 0.6675, 0.6639, 0.0142], ["N", 0.8304, 0.9974, 0.0127], ["N", 0.6673, 0.1743, 0.0166], ["N", 0.8368, 0.5004, 0.0126], ["N", 0.0034, 0.8328, 0.0157], ["N", 0.99, 0.3284, 0.0113], ["Ga", 0.1659, 0.664, 0.0553], ["Ga", 0.3368, 0.0025, 0.0547], ["Ga", 0.1683, 0.1686, 0.0554], ["Ga", 0.3317, 0.4981, 0.0545], ["Ga", 0.5, 0.8335, 0.0552], ["Ga", 0.4992, 0.3339, 0.0553], ["Ga", 0.6665, 0.666, 0.0554], ["Ga", 0.8325, 0.0, 0.0549], ["Ga", 0.6669, 0.1676, 0.0567], ["Ga", 0.8353, 0.5003, 0.0547], ["Ga", 0.9998, 0.8329, 0.0564], ["Ga", 0.9985, 0.3332, 0.0536], ["N", 0.0, 0.5, 0.0689], ["N", 0.1667, 0.8333, 0.0689], ["N", 0.0, 0.0, 0.0689], ["N", 0.1667, 0.3333, 0.0689], ["N", 0.3333, 0.6667, 0.0689], ["N", 0.3333, 0.1667, 0.0689], ["N", 0.5, 0.5, 0.0689], ["N", 0.6667, 0.8333, 0.0689], ["N", 0.5, 0.0, 0.0689], ["N", 0.6667, 0.3333, 0.0689], ["N", 0.8333, 0.6667, 0.0689], ["N", 0.8333, 0.1667, 0.0689], ["Ga", 0.0, 0.5, 0.1106], ["Ga", 0.1667, 0.8333, 0.1106], ["Ga", 0.0, 0.0, 0.1106], ["Ga", 0.1667, 0.3333, 0.1106], ["Ga", 0.3333, 0.6667, 0.1106], ["Ga", 0.3333, 0.1667, 0.1106], ["Ga", 0.5, 0.5, 0.1106], ["Ga", 0.6667, 0.8333, 0.1106], ["Ga", 0.5, 0.0, 0.1106], ["Ga", 0.6667, 0.3333, 0.1106], ["Ga", 0.8333, 0.6667, 0.1106], ["Ga", 0.8333, 0.1667, 0.1106], ["N", 0.1667, 0.6667, 0.1242], ["N", 0.3333, 1.0, 0.1242], ["N", 0.1667, 0.1667, 0.1242], ["N", 0.3333, 0.5, 0.1242], ["N", 0.5, 0.8333, 0.1242], ["N", 0.5, 0.3333, 0.1242], ["N", 0.6667, 0.6667, 0.1242], ["N", 0.8333, 1.0, 0.1242], ["N", 0.6667, 0.1667, 0.1242], ["N", 0.8333, 0.5, 0.1242], ["N", 0.0, 0.8333, 0.1242], ["N", 1.0, 0.3333, 0.1242], ["Ga", 0.1667, 0.6667, 0.1658], ["Ga", 0.3333, 1.0, 0.1658], ["Ga", 0.1667, 0.1667, 0.1658], ["Ga", 0.3333, 0.5, 0.1658], ["Ga", 0.5, 0.8333, 0.1658], ["Ga", 0.5, 0.3333, 0.1658], ["Ga", 0.6667, 0.6667, 0.1658], ["Ga", 0.8333, 1.0, 0.1658], ["Ga", 0.6667, 0.1667, 0.1658], ["Ga", 0.8333, 0.5, 0.1658], ["Ga", 0.0, 0.8333, 0.1658], ["Ga", 1.0, 0.3333, 0.1658], ["N", 0.0, 0.5, 0.1795], ["N", 0.1667, 0.8333, 0.1795], ["N", 0.0, 0.0, 0.1795], ["N", 0.1667, 0.3333, 0.1795], ["N", 0.3333, 0.6667, 0.1795], ["N", 0.3333, 0.1667, 0.1795], ["N", 0.5, 0.5, 0.1795], ["N", 0.6667, 0.8333, 0.1795], ["N", 0.5, 0.0, 0.1795], ["N", 0.6667, 0.3333, 0.1795], ["N", 0.8333, 0.6667, 0.1795], ["N", 0.8333, 0.1667, 0.1795], ["Ga", 0.0, 0.5, 0.2211], ["Ga", 0.1667, 0.8333, 0.2211], ["Ga", 0.0, 0.0, 0.2211], ["Ga", 0.1667, 0.3333, 0.2211], ["Ga", 0.3333, 0.6667, 0.2211], ["Ga", 0.3333, 0.1667, 0.2211], ["Ga", 0.5, 0.5, 0.2211], ["Ga", 0.6667, 0.8333, 0.2211], ["Ga", 0.5, 0.0, 0.2211], ["Ga", 0.6667, 0.3333, 0.2211], ["Ga", 0.8333, 0.6667, 0.2211], ["Ga", 0.8333, 0.1667, 0.2211], ["N", 0.1667, 0.6667, 0.2348], ["N", 0.3333, 1.0, 0.2348], ["N", 0.1667, 0.1667, 0.2348], ["N", 0.3333, 0.5, 0.2348], ["N", 0.5, 0.8333, 0.2348], ["N", 0.5, 0.3333, 0.2348], ["N", 0.6667, 0.6667, 0.2348], ["N", 0.8333, 1.0, 0.2348], ["N", 0.6667, 0.1667, 0.2348], ["N", 0.8333, 0.5, 0.2348], ["N", 0.0, 0.8333, 0.2348], ["N", 1.0, 0.3333, 0.2348], ["H", 0.3333, 1.0, 0.2565], ["H", 0.1667, 0.1667, 0.2565], ["H", 0.3333, 0.5, 0.2565], ["H", 0.5, 0.8333, 0.2565], ["H", 0.6667, 0.6667, 0.2565], ["H", 0.6667, 0.1667, 0.2565], ["H", 0.8333, 0.5, 0.2565], ["H", 0.0, 0.8333, 0.2565], ["H", 1.0, 0.3333, 0.2565], ["Al", 0.5293, 0.1042, 0.705], ["Al", 0.5418, 0.8121, 0.8782], ["O", 0.4527, 0.3899, 0.6959], ["O", 0.0735, 0.0262, 0.7694], ["O", 0.8572, 0.0391, 0.9242], ["O", 0.6231, 0.4501, 0.8456], ["O", 0.6805, 0.8076, 0.6352], ["O", 0.9356, 0.2234, 0.881], ["O", 0.9663, 0.4991, 0.6343], ["N", 0.7138, 0.981, 0.8658], ["O", 0.2654, 0.491, 0.6822], ["O", 0.3495, 0.1973, 0.9593], ["O", 0.5537, 0.8754, 0.9161], ["Y", 0.8241, 0.5106, 0.9328], ["O", 0.081, 0.377, 0.7992], ["O", 0.8201, 0.1345, 0.7784], ["N", 0.497, 0.5057, 0.9591], ["Y", 0.0865, 0.453, 0.8425], ["Al", 0.4177, 0.9151, 0.9079], ["Y", 0.1877, 0.9563, 0.6709], ["Al", 0.189, 0.684, 0.9471], ["O", 0.171, 0.2015, 0.6879], ["Al", 0.2488, 0.8121, 0.7283], ["O", 0.0677, 0.7697, 0.867], ["Al", 0.4418, 0.2244, 0.7946], ["O", 0.5007, 0.592, 0.7315], ["O", 0.4995, 0.0155, 0.634], ["O", 0.2512, 0.3463, 0.7392], ["O", 0.5626, 0.3694, 0.9114], ["O", 0.1673, 0.8131, 0.6385], ["Al", 0.4903, 0.2055, 0.8911], ["O", 0.6781, 0.3408, 0.6342], ["Al", 0.9252, 0.2247, 0.8085], ["Y", 0.0435, 0.1168, 0.7295], ["Y", 0.193, 0.1945, 0.8556], ["Al", 0.2888, 0.3731, 0.7023], ["Al", 0.6423, 0.1719, 0.6478], ["O", 0.2461, 0.779, 0.9151], ["N", 0.6534, 0.1503, 0.7351], ["Al", 0.9803, 0.9785, 0.8024], ["N", 0.5694, 0.8884, 0.7538], ["O", 0.3376, 0.6707, 0.96], ["N", 0.3702, 0.9986, 0.7239], ["Al", 0.4408, 0.6995, 0.7506], ["O", 0.6198, 0.2787, 0.8019], ["O", 0.0376, 0.9892, 0.9663], ["O", 0.4454, 0.6064, 0.9062], ["Al", 0.8251, 0.5055, 0.6536], ["O", 0.3962, 0.5701, 0.7806], ["O", 0.8684, 0.6848, 0.9622], ["Al", 0.6922, 0.9552, 0.7831], ["O", 0.0998, 0.2682, 0.9606], ["O", 0.9836, 0.9789, 0.8755], ["Y", 0.7522, 0.4841, 0.777], ["N", 0.3318, 0.6594, 0.6368], ["Al", 0.6949, 0.9532, 0.9411], ["O", 0.9987, 0.8999, 0.6975], ["Al", 0.1709, 0.1935, 0.6499], ["O", 0.8156, 0.6483, 0.6346], ["O", 0.8816, 0.5971, 0.8126], ["Al", 0.0335, 0.7223, 0.8291], ["O", 0.9836, 0.2752, 0.7333], ["Al", 0.0255, 0.8373, 0.9536], ["Al", 0.1756, 0.9394, 0.7769], ["Al", 0.4969, 0.3535, 0.9472], ["O", 0.1647, 0.7748, 0.6948], ["N", 0.2759, 0.6717, 0.7385], ["O", 0.0756, 0.901, 0.9199], ["Al", 0.7656, 0.1754, 0.8642], ["Y", 0.8535, 0.9334, 0.6716], ["O", 0.1628, 0.672, 0.8348], ["Al", 0.9821, 0.8286, 0.8895], ["O", 0.3364, 0.1944, 0.6419], ["O", 0.1107, 0.8021, 0.7516], ["N", 0.0351, 0.0201, 0.6405], ["O", 0.4949, 0.3819, 0.7745], ["Al", 0.481, 0.0231, 0.7558], ["O", 0.166, 0.8144, 0.9653], ["Al", 0.2068, 0.7243, 0.8752], ["Y", 0.6219, 0.5643, 0.882], ["Y", 0.4491, 0.4938, 0.8228], ["O", 0.5908, 0.9293, 0.8134], ["O", 0.8304, 0.6659, 0.8995], ["O", 0.5839, 0.9825, 0.6896], ["Y", 0.0067, 0.3265, 0.9257], ["O", 0.6368, 0.7965, 0.9602], ["Y", 0.1239, 0.4692, 0.7575], ["Al", 0.412, 0.4549, 0.7565], ["O", 0.1572, 0.5445, 0.8878], ["Al", 0.6878, 0.8676, 0.8344], ["O", 0.0011, 0.1226, 0.8221], ["O", 0.7915, 0.2999, 0.9206], ["Al", 0.8738, 0.0415, 0.8868], ["N", 0.2797, 0.4277, 0.8527], ["O", 0.9269, 0.5431, 0.6849], ["O", 0.4957, 0.092, 0.9198], ["Al", 0.5108, 0.3462, 0.6621], ["O", 0.7377, 0.5773, 0.7343], ["N", 0.3706, 0.0343, 0.7858], ["Al", 0.3327, 0.5024, 0.6475], ["O", 0.1921, 0.3179, 0.9067], ["O", 0.678, 0.4993, 0.6743], ["O", 0.0753, 0.886, 0.8113], ["Al", 0.8295, 0.2541, 0.7488], ["Al", 0.6697, 0.9919, 0.7224], ["O", 0.6705, 0.7168, 0.6847], ["O", 0.8283, 0.0061, 0.7137], ["Al", 0.2822, 0.4812, 0.8894], ["Al", 0.691, 0.3338, 0.8364], ["O", 0.5506, 0.2075, 0.6757], ["Y", 0.1662, 0.1344, 0.9312], ["O", 0.7798, 0.1396, 0.639], ["N", 0.4908, 0.4906, 0.6384], ["N", 0.8455, 0.2963, 0.8338], ["Y", 0.461, 0.9985, 0.8331], ["O", 0.6413, 0.3294, 0.9618], ["O", 0.1868, 0.3435, 0.6338], ["N", 0.0219, 0.5195, 0.9532], ["O", 0.3448, 0.2438, 0.8216], ["N", 0.5812, 0.7016, 0.8525], ["Al", 0.6482, 0.1902, 0.9415], ["Al", 0.4779, 0.6469, 0.9442], ["Y", 0.1353, 0.6089, 0.6658], ["Y", 0.9472, 0.6953, 0.7163], ["N", 0.5971, 0.1866, 0.8629], ["O", 0.8956, 0.4292, 0.7589], ["O", 0.7906, 0.8844, 0.8017], ["N", 0.6716, 0.0729, 0.9661], ["Al", 0.6618, 0.6352, 0.651], ["Al", 0.6132, 0.5604, 0.7075], ["O", 0.3133, 0.1519, 0.8876], ["Y", 0.5166, 0.8447, 0.6529], ["N", 0.3979, 0.8537, 0.8703]]}, "definitions": "The barrier for holes is the channel's valence edge less the insulator's, and that for electrons is the insulator's conduction edge less the channel's. By our own rule, the glass's valence edge passes over one filled level for every 20 anions, which in oxides usually puts it 0.2 to 0.7 eV under the highest, and with nitrogen can put it further. Its conduction edge passes over up to as many empty levels that are spread over fewer than ten atoms.", "run_times": ["r²SCAN and HSE06 on the channel's crystal (4 atoms): 11 s on 16 vCPUs (Intel Xeon).", "melt, quench and vibrations of the glass with PET-MAD, 6 runs (118 atoms): 1,115 to 1,264 s each on 4 vCPUs (Intel Xeon).", "r²SCAN relaxation of the glass in the DFT code, 6 runs (118 atoms): 129 to 328 s each on 16 vCPUs (AMD EPYC, Intel Xeon).", "levels of the glass in the DFT code, once with HSE06 and twice with dielectric-dependent PBE0, 6 runs (118 atoms): 166 to 237 s each on 16 vCPUs (AMD EPYC).", "melt and quench of the insulator on the channel with PET-MAD, 10 runs (301 atoms): 1,020 to 1,540 s each on 16 vCPUs (AMD EPYC, Intel Xeon).", "r²SCAN relaxation of the stack in the DFT code, 10 runs (391 atoms): 407 to 665 s each on 16 vCPUs (AMD EPYC)."]}